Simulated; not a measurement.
{"material": "amorphous B₃₈Al₃₂Si₃₀ oxide", "family": "silicate glasses and oxynitrides", "design": {"base": "Al", "second": "Si", "second_percent": 30, "third": "B", "third_percent": 38, "fourth": null, "fourth_percent": 0, "nitrogen": 0}, "nominal_atomic_percent": {"Al": 12.08, "B": 14.34, "O": 62.26, "Si": 11.32}, "method": "One cell of this glass, which learned potentials quenched from the melt and DFT then relaxed. One cell's values scatter about the glass's. Springs kept the hot anions from pairing. So fast a quench leaves more disorder than a real glass has, and the composition may really crystallise or unmix. VASP then calculated the cells in r²SCAN+rVV10 at one k-point, without spin. A cell counts as relaxed if no force is over 0.15 eV/Å. A learned potential proposes how the ions follow a strain or a field, and directions in which it slides are pinned. That can leave one cell's modulus a fifth too high. The moduli are Voigt's averages, an upper bound. Neighbours are counted within 1.32 times the cation's usual distance to its three nearest anions, and their means are over the cations. The mean bond length averages each kind of bond's median. The formation energy is from the elements' crystals and molecules, whose runs had their own cutoff and k-meshes, with no correction. The electrons' responses are plain r²SCAN's. The spectrum is of independent electrons on a finer mesh, with the empty bands raised by HSE06's shift. Tauc's line is fitted where α is 30,000 to 200,000 per cm, and no gap is given where it ends well below the cells' lowest transitions. The index is at 633 nm, from ε∞ in a finite field, with that spectrum's dispersion.", "check_against_measurements": {"summary": "Against measurements on dense films and bulk glasses of oxides and oxynitrides, this method's mean error, and its root-mean-square error in a change, were: density 1% low and 5% (45 cases); Young's modulus 18% low and 21% (29 cases); index 1% high and 3% (34 cases); dielectric constant κ 3% low and 37% (76 cases); Tauc gap 13% low and 23% (31 cases, and 1 with no value). Over amorphous materials of all sorts, they were 1% high and 2% for 50 bond lengths, and 1% high and 13% for 53 coordination numbers. No formation energy or thermal conductivity was compared.", "properties": {"density": {"bar": "met", "least_change_taken_as_resolved": "12%"}, "Young's modulus": {"bar": "missed, with an error in a change of 21% (23% among films), against a bar of 11% and 64% for predicting no change", "least_change_taken_as_resolved": "26%"}, "refractive index": {"bar": "missed, with an error in a change of 4.1% among films, against a bar of 3.5% and 19% for predicting no change", "least_change_taken_as_resolved": "7%"}, "dielectric constant κ": {"bar": "missed, with an error in a change of 37% (45% among films), against a bar of 15% and 90% for predicting no change", "least_change_taken_as_resolved": "57%"}, "Tauc gap": {"bar": "missed, with an error in a change of 23%, against a bar of 9% and 39% for predicting no change", "least_change_taken_as_resolved": "26%"}, "mean bond length": {"bar": "missed, with an error in a change of 2.7% among films, against a bar of 2% and 22% for predicting no change", "least_change_taken_as_resolved": "4%"}, "mean coordination number": {"bar": "missed, with an error in a change of 13% (15% among films), against a bar of 10% and 69% for predicting no change", "least_change_taken_as_resolved": "17%"}}}, "atoms_in_the_cell": {"Al": 12, "B": 14, "O": 61, "Si": 11}, "density_g_per_cm3": 2.099, "youngs_modulus_gpa": 52.989, "mean_coordination": 3.649, "mean_bond_length_angstrom": 1.583, "formation_energy_ev_per_atom": -2.831, "static_dielectric_constant": 4.083, "refractive_index": 1.474, "tauc_gap_ev": 7.062, "bulk_modulus_gpa": 30.411, "shear_modulus_gpa": 21.903, "electronic_dielectric_constant": 2.148, "hse06_gap_between_levels_at_gamma_ev": 6.134, "failures": [], "structure_from_the_learned_potential": {"cubic_cell_side_angstrom": 11.178, "positions_angstrom": {"Al": [[0.681, 7.431, 2.869], [0.13, 7.402, 7.839], [4.695, 7.727, 8.78], [6.542, 9.119, 3.901], [0.657, 9.705, 8.793], [1.948, 4.687, 4.167], [3.587, 10.648, 7.89], [1.67, 0.224, 3.453], [10.916, 9.708, 5.552], [6.206, 4.909, 0.994], [10.52, 1.051, 5.829], [8.883, 10.464, 7.831]], "B": [[5.463, 8.96, 11.178], [3.175, 5.166, 9.002], [5.439, 3.492, 7.102], [4.512, 4.583, 3.193], [0.758, 7.106, 5.185], [5.765, 1.078, 2.363], [1.359, 1.153, 7.78], [3.811, 10.215, 4.935], [5.954, 6.475, 3.556], [5.833, 0.441, 4.77], [8.407, 3.678, 1.984], [3.209, 9.378, 10.407], [8.533, 6.506, 8.182], [3.585, 3.9, 11.105]], "O": [[5.589, 5.398, 2.698], [1.441, 6.46, 4.187], [2.872, 4.278, 9.995], [5.994, 1.258, 3.725], [2.306, 2.107, 7.688], [6.848, 0.872, 1.568], [3.011, 2.885, 0.68], [6.512, 6.079, 4.739], [7.678, 9.921, 2.87], [4.527, 3.333, 2.725], [4.528, 1.019, 1.816], [5.248, 10.314, 4.493], [2.726, 4.818, 7.748], [1.996, 9.891, 10.743], [4.121, 9.079, 0.187], [6.239, 2.633, 7.774], [3.582, 10.144, 6.254], [4.275, 3.117, 6.511], [10.864, 9.252, 0.396], [5.931, 8.111, 10.134], [8.077, 3.406, 3.309], [9.734, 2.311, 5.076], [6.345, 9.602, 0.73], [6.981, 6.421, 0.593], [2.917, 10.287, 3.977], [0.091, 1.252, 7.389], [1.05, 4.303, 2.731], [9.723, 3.974, 1.668], [3.633, 5.132, 3.996], [0.749, 6.666, 6.413], [5.582, 8.017, 7.339], [7.801, 6.612, 6.879], [10.113, 4.794, 4.153], [9.828, 6.567, 8.204], [8.15, 4.232, 5.814], [8.061, 8.925, 7.885], [4.999, 0.334, 8.325], [10.689, 6.412, 2.167], [7.697, 0.489, 8.177], [0.101, 9.129, 7.155], [1.796, 3.685, 5.572], [2.368, 1.79, 3.146], [3.621, 9.216, 9.063], [7.32, 8.746, 5.376], [1.646, 8.382, 1.852], [7.645, 6.337, 9.199], [8.612, 8.294, 10.64], [8.708, 10.703, 0.418], [4.767, 4.483, 0.193], [3.852, 6.325, 9.177], [5.859, 4.807, 6.97], [0.109, 8.246, 4.565], [6.218, 0.72, 6.009], [1.045, 10.934, 1.904], [0.432, 0.018, 4.791], [1.833, 11.072, 8.305], [5.793, 7.73, 3.19], [0.938, 8.046, 9.204], [9.559, 10.741, 6.192], [10.07, 10.207, 9.294], [7.432, 3.731, 1.079]], "Si": [[9.544, 9.603, 10.773], [2.711, 3.472, 6.852], [6.29, 1.005, 7.626], [7.46, 10.576, 1.428], [1.134, 9.636, 1.009], [3.474, 2.248, 2.094], [7.084, 8.23, 6.838], [7.407, 7.249, 10.514], [10.721, 4.852, 2.603], [9.053, 3.648, 4.583], [7.044, 5.343, 6.044]]}}, "structure_relaxed_by_dft": {"cubic_cell_side_angstrom": 11.166, "positions_angstrom": {"Al": [[0.652, 7.436, 2.899], [0.135, 7.376, 7.852], [4.654, 7.73, 8.754], [6.506, 9.108, 3.87], [0.661, 9.676, 8.834], [1.998, 4.717, 4.144], [3.56, 10.662, 7.905], [1.651, 0.2, 3.465], [10.906, 9.691, 5.584], [6.228, 4.911, 0.969], [10.481, 1.039, 5.807], [8.871, 10.447, 7.846]], "B": [[5.42, 9.021, 11.145], [3.217, 5.117, 8.985], [5.462, 3.451, 7.041], [4.54, 4.582, 3.189], [0.805, 7.104, 5.213], [5.777, 1.109, 2.449], [1.362, 1.138, 7.733], [3.787, 10.201, 4.941], [5.943, 6.472, 3.524], [5.832, 0.412, 4.829], [8.449, 3.688, 1.928], [3.154, 9.368, 10.39], [8.507, 6.517, 8.153], [3.6, 3.859, 11.109]], "O": [[5.629, 5.367, 2.675], [1.457, 6.463, 4.188], [2.901, 4.236, 9.989], [6.005, 1.268, 3.815], [2.37, 2.028, 7.578], [6.863, 0.945, 1.641], [3.018, 2.856, 0.713], [6.471, 6.102, 4.728], [7.631, 9.903, 2.828], [4.511, 3.312, 2.779], [4.535, 1.001, 1.906], [5.218, 10.297, 4.478], [2.824, 4.727, 7.723], [1.925, 9.867, 10.717], [4.072, 9.114, 0.185], [6.231, 2.604, 7.763], [3.579, 10.183, 6.264], [4.327, 3.058, 6.394], [10.793, 9.242, 0.444], [5.882, 8.142, 10.114], [8.079, 3.446, 3.252], [9.651, 2.263, 5.041], [6.293, 9.72, 0.662], [6.937, 6.454, 0.578], [2.878, 10.232, 3.988], [0.101, 1.286, 7.338], [1.132, 4.338, 2.684], [9.788, 3.927, 1.649], [3.678, 5.183, 3.982], [0.836, 6.677, 6.444], [5.555, 8.035, 7.326], [7.756, 6.619, 6.857], [10.174, 4.721, 4.136], [9.802, 6.552, 8.14], [8.148, 4.265, 5.753], [8.049, 8.911, 7.862], [4.976, 0.328, 8.391], [10.663, 6.4, 2.196], [7.69, 0.467, 8.242], [0.103, 9.109, 7.181], [1.836, 3.689, 5.525], [2.348, 1.767, 3.179], [3.565, 9.201, 9.046], [7.29, 8.742, 5.344], [1.618, 8.356, 1.846], [7.622, 6.373, 9.179], [8.544, 8.343, 10.63], [8.68, 10.758, 0.409], [4.788, 4.428, 0.215], [3.849, 6.306, 9.152], [5.862, 4.774, 6.937], [0.115, 8.234, 4.593], [6.217, 0.605, 6.082], [1.034, 10.915, 1.911], [0.413, 11.166, 4.79], [1.8, 11.057, 8.312], [5.758, 7.723, 3.148], [0.915, 8.008, 9.235], [9.543, 10.719, 6.209], [10.058, 10.199, 9.298], [7.493, 3.77, 1.0]], "Si": [[9.502, 9.631, 10.775], [2.775, 3.417, 6.779], [6.279, 0.97, 7.685], [7.426, 10.627, 1.416], [1.092, 9.615, 1.016], [3.466, 2.225, 2.137], [7.057, 8.237, 6.813], [7.355, 7.285, 10.484], [10.767, 4.829, 2.581], [9.044, 3.634, 4.544], [7.025, 5.352, 6.012]]}}, "run_times": ["melt and quench on the learned potential PET-MAD-S 1.6 (with VASP's single points, to correct its pressure), 6 runs (98 to 101 atoms): 7,372 to 8,475 s each on 4 vCPUs (AMD EPYC).", "r²SCAN+rVV10 relaxation in VASP, 6 runs (98 to 101 atoms): 328 to 678 s each on 16 vCPUs (AMD EPYC).", "r²SCAN response to a field in VASP, 4 runs (98 atoms): 996 to 1,457 s each on 16 vCPUs (AMD EPYC).", "r²SCAN response to a field in VASP (again, by damped steps, as the Born charges had missed their sum rule), 3 runs (98 atoms): 1,335 to 1,752 s each on 16 vCPUs (AMD EPYC).", "r²SCAN+rVV10 force constants in VASP, 4 runs (98 atoms): 463 to 591 s each on 16 vCPUs (AMD EPYC).", "r²SCAN+rVV10 elastic constants in VASP, 6 runs (98 to 101 atoms): 718 to 1,307 s each on 16 vCPUs (AMD EPYC, Intel Xeon).", "HSE06 levels in VASP, 4 runs (98 atoms): 105 to 244 s each on 16 vCPUs (AMD EPYC, Intel Xeon).", "r²SCAN optical spectrum in VASP, 4 runs (98 atoms): 514 to 914 s each on 16 vCPUs (AMD EPYC)."]}